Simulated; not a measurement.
{"series": "Core levels of the products of the adsorption of compounds of Ti on bare monoclinic ZrO₂(-111)", "what_changes": "the ligands", "about": "These values are gathered from the members' own records, and the series may have further members that aren't given here. A pair of members is compared in the methods that have both. The methods disagree on it if two put it in opposite orders, each by more than any stated margin, and it's otherwise too close to tell if one is within that margin. Signs are counted likewise. A percentage is null where the mean size is within the margin. Agreement between methods doesn't show that they're right.", "quantities": [{"quantity": "Ti 2p3/2 binding energy from the clean face's vacuum level, in eV", "methods_and_checks": ["Plane-wave PAW DFT in VASP 6.6.1, as the difference of total energies with and without a core hole, corrected on a surface for the hole's periodic images. Each functional takes the same structure, which r²SCAN+rVV10 in our DFT code relaxed, mostly from a learned potential's proposal. Each element's binding energies are tied to one measured line, so the functionals' agreement on their size shows little, and it's their changes between members that test them. The runs have a frozen core, and on our test molecules r²SCAN's 2p shifts of Al, Si, P and S were on average 6 to 7% larger than all-electron PySCF's, by up to 0.6 eV, and some metals' were off by as large a share or more. A small shift whose initial- and final-state parts nearly cancel can be off by a larger one. A member with unlike atoms of an element gives the sort that its note names. Unless the quantity names an element, that atom can be of another element from one member to the next, as the one that binds comes first. Outside metals each face has its own zero, its vacuum level, so a change of binding energy between faces includes that of their potentials, and spectra wouldn't show it as it stands. Members can differ in their site and coverage, and their own records have the known errors."], "members": [{"member": "TiI4", "note": "Its energy was slow to settle, probably as electrons drifted into a level that the hole pulls down, so every functional's value may include some or all of that transfer.", "HSE06": 462.21, "PBEsol": 461.78}, {"member": "Ti(OiPr)4", "note": "2p3/2 of Ti in C9H21O3Ti, bonded to 3 O, and to 2 O of the surface; its own record has a doubt; its sort is unchecked against measurements. Its energy was slow to settle, probably as electrons drifted into a level that the hole pulls down, so every functional's value may include some or all of that transfer.", "HSE06": 462.87, "PBEsol": 462.29}]}, {"quantity": "shift of the named atom's line from the free molecule's, in eV", "methods_and_checks": ["Plane-wave PAW DFT in VASP 6.6.1, as the difference of total energies with and without a core hole, corrected on a surface for the hole's periodic images. Each functional takes the same structure, which r²SCAN+rVV10 in our DFT code relaxed, mostly from a learned potential's proposal. Each element's binding energies are tied to one measured line, so the functionals' agreement on their size shows little, and it's their changes between members that test them. The runs have a frozen core, and on our test molecules r²SCAN's 2p shifts of Al, Si, P and S were on average 6 to 7% larger than all-electron PySCF's, by up to 0.6 eV, and some metals' were off by as large a share or more. A small shift whose initial- and final-state parts nearly cancel can be off by a larger one. A member with unlike atoms of an element gives the sort that its note names. Unless the quantity names an element, that atom can be of another element from one member to the next, as the one that binds comes first. Outside metals each face has its own zero, its vacuum level, so a change of binding energy between faces includes that of their potentials, and spectra wouldn't show it as it stands. Members can differ in their site and coverage, and their own records have the known errors."], "members": [{"member": "TiI4", "note": "Its energy was slow to settle, probably as electrons drifted into a level that the hole pulls down, so every functional's value may include some or all of that transfer.", "HSE06": -0.87}, {"member": "Ti(OiPr)4", "note": "2p3/2 of Ti in C9H21O3Ti, bonded to 3 O, and to 2 O of the surface; counted from free Ti(OiPr)4's Ti bonded to 4 O; its own record has a doubt; its sort is unchecked against measurements. Its energy was slow to settle, probably as electrons drifted into a level that the hole pulls down, so every functional's value may include some or all of that transfer.", "HSE06": 0.39, "PBEsol": 0.31}]}, {"quantity": "shift from the substrate's own line, of a surface atom that the species has changed, in eV", "methods_and_checks": ["Plane-wave PAW DFT in VASP 6.6.1, as the difference of total energies with and without a core hole, corrected on a surface for the hole's periodic images. Each functional takes the same structure, which r²SCAN+rVV10 in our DFT code relaxed, mostly from a learned potential's proposal. Each element's binding energies are tied to one measured line, so the functionals' agreement on their size shows little, and it's their changes between members that test them. The runs have a frozen core, and on our test molecules r²SCAN's 2p shifts of Al, Si, P and S were on average 6 to 7% larger than all-electron PySCF's, by up to 0.6 eV, and some metals' were off by as large a share or more. A small shift whose initial- and final-state parts nearly cancel can be off by a larger one. A member with unlike atoms of an element gives the sort that its note names. Unless the quantity names an element, that atom can be of another element from one member to the next, as the one that binds comes first. Outside metals each face has its own zero, its vacuum level, so a change of binding energy between faces includes that of their potentials, and spectra wouldn't show it as it stands. Members can differ in their site and coverage, and their own records have the known errors."], "members": [{"member": "TiI4", "note": "3d5/2 of surface Zr bonded to 6 O, and to I of the species; its sort is unchecked against measurements", "r²SCAN": 0.04, "HSE06": 0.06, "PBEsol": 0.02}, {"member": "Ti(OiPr)4", "note": "1s of surface O bonded to 2 Zr, and to Ti of the species; its sort is unchecked against measurements", "r²SCAN": -0.18, "HSE06": -0.18, "PBEsol": -0.21}], "agreement": {"margin": 0.1, "all methods": {"on_each_member's_sign": {"agree": 1, "disagree": 0, "too_close_to_tell": 1}, "on_each_pair's_order": {"agree": 1, "disagree": 0}}, "HSE06 against r²SCAN": {"on_each_member's_sign": {"agree": 1, "disagree": 0, "too_close_to_tell": 1}, "on_each_pair's_order": {"agree": 1, "disagree": 0}, "mean_difference": 0.01, "mean_absolute_difference_as_percent_of_the_mean_size": 9.1, "mean_absolute_difference_in_changes_between_members_as_percent_of_their_mean_size": 9.1}, "PBEsol against r²SCAN": {"on_each_member's_sign": {"agree": 1, "disagree": 0, "too_close_to_tell": 1}, "on_each_pair's_order": {"agree": 1, "disagree": 0}, "mean_difference": -0.025, "mean_absolute_difference_as_percent_of_the_mean_size": 22.7, "mean_absolute_difference_in_changes_between_members_as_percent_of_their_mean_size": 4.5}}}]}